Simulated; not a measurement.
{"formula": "Cs3GaS3", "space_group": "C2/m", "property": "orbital make-up of the electronic states", "method": {"name": "r²SCAN+rVV10, with Löwdin's projections of the states", "program": "our DFT code", "known_error": "In our tests on 61 crystals, our DFT code and VASP agreed within 0.05 eV on a centre and 1 point on a share nine times in ten, but another choice of orbitals often changes a share by 10 to 60% of itself, and typically moves a centre by 0.1 eV, or by 0.3 for an early metal's d and 0.7 for a metal's p."}, "notes": ["Our DFT code projects the states on free atoms' orbitals, made orthogonal by Löwdin's method, and our own script averages over energy, so counts and shares are approximate.", "A shell's centre is the mean energy of the middle 80% of its filled states, over all its element's atoms, and its marks are the means around their 10% and 90% points. Its count includes its share of the bonds, so a formally empty shell has one too.", "Energies are from the valence-band top, and states are counted down to −17 eV. A shell may have gaps between its marks, so its centre is a mean and needn't be a level. Weight in a distant band can pull a mark far out, and the centre too.", "The shares of the highest filled and the lowest empty state are means over any states that are degenerate with them. Those within 0.3 eV can differ, since a flatter band nearby can outweigh that state.", "The empty d shell of Cs isn't projected on, so the other atoms' shares take in part of that weight.", "These states are calculated without spin–orbit coupling, which would split Cs 5p.", "The remaining notes are on the crystal's structure and ground state.", "The gap in r²SCAN+rVV10 is typically 20 to 30% too narrow, by our tests."], "caution": "Some of these results are doubtful; see the notes after them.", "values": {"filled_shells": {"Cs 5p": {"electrons_per_atom": 5.9, "centre_eV": -7.87, "lower_mark_eV": -8.4, "upper_mark_eV": -7.6}, "Ga 4s": {"electrons_per_atom": 1.0, "centre_eV": -6.72, "lower_mark_eV": -12.5, "upper_mark_eV": -4.4}, "Ga 4p": {"electrons_per_atom": 1.8, "centre_eV": null, "lower_mark_eV": null, "upper_mark_eV": -1.5}, "S 3p": {"electrons_per_atom": 5.0, "centre_eV": -1.02, "lower_mark_eV": -3.6, "upper_mark_eV": -0.2}}, "shares_within_0.3_eV_of_the_valence_band_top_percent": {"S 3p": 95, "the rest": 5}, "shares_within_0.3_eV_of_the_conduction_band_bottom_percent": {"Ga 4s": 15, "S 3p": 12, "Ga 4p": 8, "the rest": 65}, "shares_of_the_highest_filled_state_percent": {"S 3p": 96, "the rest": 4}, "shares_of_the_lowest_empty_state_percent": {"Ga 4s": 6, "S 3p": 5, "the rest": 89}}, "structure": {"cell": {"a": 9.095, "b": 13.268, "c": 8.226, "beta": 105.31}, "sites": [["Cs", "4g", 0, 0.175, 0], ["Cs", "4h", 0, 0.2643, 0.5], ["Cs", "4i", 0.3847, 0, 0.1536], ["Ga", "4i", 0.159, 0, 0.6518], ["S", "4i", 0.1027, 0, 0.3556], ["S", "8j", 0.218, 0.3611, 0.2245]], "relaxed_in": "r²SCAN+rVV10", "starting_structure": "a calculated one, made by putting other elements into a structure from the Materials Project or the Crystallography Open Database and relaxing it with the learned potential PET-OMat"}, "ground_state": {"method": "r²SCAN+rVV10", "program": "our DFT code", "energy_above_hull_meV_per_atom": 0, "magnetic_order": "none"}, "notes_on_the_results": {"notes": ["Part of Ga 4p lies far down, among the s bands, which pull its lower mark down to −11.4 eV, and can pull its centre too, which comes out at −5.37 eV, so neither is given as a value.", "The highest energy at which Cs 5p holds most of the states is −7.45 eV, and the next band begins 2.35 eV above that.", "The rest of the states lies in shells that aren't named, such as most elements' outer s, or in no orbital, as between the atoms. At the conduction-band bottom it is so large that the named shells are a poor description. Most metals' empty p shells aren't projected on, so their neighbours' counts and shares take in part of that weight."]}, "run_times": {"this_property": ["Our DFT code, r²SCAN+rVV10 single point with density of states (14 atoms, 4×4×4 k-mesh, 448-point k-mesh for the density of states): 66 s on 16 vCPUs (Intel Xeon)."]}}